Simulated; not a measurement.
{"formula": "CuBSeS", "space_group": "I2_12_12_1", "property": "elastic stiffness", "method": {"name": "r²SCAN, from the stresses under strains of about 1% with the atoms relaxed, at 0 K", "program": "dft", "known_error": "In our tests of r²SCAN on semiconductors and insulators without moments, the bulk modulus was typically 6% from the measured one (167 crystals), and the shear modulus 4%, mostly too high (57)."}, "notes": ["The constants are the independent ones, in Voigt's notation, with x along a and y in the plane of a and b.", "The first three moduli are a polycrystal's, as Hill's means of Reuss's and Voigt's bounds, and they give the sound speeds and the Debye temperature. The hydrostatic bulk modulus is a single crystal's, in the limit of zero pressure. The minimum conductivity is Cahill's estimate of what vibrations alone would carry in the same solid fully disordered, at high temperature, and isn't the crystal's.", "An elastically stable crystal can still have unstable vibrations.", "The remaining notes are on the crystal's structure and ground state.", "r²SCAN puts Cu's and Ag's filled d levels too high, so such a compound's gap is typically 0.6 to 1.1 eV too narrow, and can close."], "structure": {"cell": {"a": 5.032, "b": 5.237, "c": 9.355}, "sites": [["Cu", "4c", 0, 0.25, 0.1079], ["B", "4c", 0, 0.25, 0.6181], ["Se", "4a", 0.2905, 0, 0.25], ["S", "4b", 0.25, 0.5593, 0]], "relaxed_in": "r²SCAN", "starting_structure": "a calculated one from the Open Quantum Materials Database"}, "values": {"bulk_modulus_GPa": 109, "shear_modulus_GPa": 59.5, "young_modulus_GPa": 151, "poisson_ratio": 0.27, "elastically_stable": true, "elastic_constants_GPa": {"C11": 159, "C12": 77.7, "C13": 81.0, "C22": 171, "C23": 86.9, "C33": 157, "C44": 79.1, "C55": 71.9, "C66": 82.2}, "density_g_per_cm3": 4.99, "hydrostatic_bulk_modulus_GPa": 108, "bulk_modulus_bounds_GPa": [108, 109], "shear_modulus_bounds_GPa": [56.3, 62.7], "universal_anisotropy_index": 0.57, "bulk_over_shear_modulus": 1.82, "young_moduli_along_x_y_z_GPa": [108, 114, 99.0], "linear_compressibilities_along_x_y_z_per_TPa": [3.37, 2.73, 3.12], "longitudinal_sound_speed_km_per_s": 6.13, "transverse_sound_speed_km_per_s": 3.45, "mean_sound_speed_km_per_s": 3.84, "debye_temperature_K": 460, "minimum_lattice_thermal_conductivity_W_per_m_K": 1.2}, "ground_state": {"method": "r²SCAN", "program": "dft", "energy_above_hull_meV_per_atom": 37, "magnetic_order": "none"}, "run_times": {"this_property": ["r²SCAN relaxation in a fixed cell for the elastic constants, 7 runs (8 atoms, 144 k-points): from 25 s (3 steps) to 52 s (5 steps) on 4 vCPUs (AMD EPYC), summing to 5.0 min."]}}